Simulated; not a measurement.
{"material": "amorphous AlN", "defect": "Mo in place of Al", "method": "These results are calculated by density functional theory, in the hybrid HSE06 unless a key names another functional. The film is modelled by 6 periodic cells, with no surface, which were chosen from 12 for a low energy and a wide gap. First the learned potential PET-MAD-S 1.6 quenched them from the melt at about 100 K/ps, with springs to keep hot anions from pairing. r²SCAN then aged each by keeping whichever of over 100 local disturbances lowered it, and r²SCAN+rVV10 relaxed it to zero stress. Plain r²SCAN then relaxed its atoms once more. Each site is a random Al atom of a cell. The film only relaxes about the defect, and isn't melted or annealed with it, so an impurity that was there during growth may be bonded otherwise. Our plane-wave PAW DFT code relaxed each charge at fixed volume and spin, first in r²SCAN (500 eV) from distorted starts and from the neighbouring charges' structures, and then in HSE06 (450 eV) from the best of those, at the k-point (¼, ¼, ¼), with Γ too for the band edges. Spin–orbit coupling and zero-point motion are left out. Charged cells have Kumagai and Oba's correction, and vertical levels that of Gake et al., both in our own code, with the film's dielectric constants from perturbation theory in r²SCAN, at Γ in one to three of its cells.", "known_error": "In our tests, mostly on vacancies, H and main-group guests in oxides and nitrides, a site's thermodynamic level in HSE06 moved by 0.05 eV in VASP at the same structures (root mean square), by 0.2 in a cell four times as large, and by 0.2 with 60% more starts, which moved a mean of six sites by 0.1. Most hardly moved, and a few by 1 eV or more. Those starts moved HSE06's vertical levels by 0.4 eV, and formation energies in both HSE06 and r²SCAN by 0.2, apart from two sites in Si₃N₄. Where we compared them, HSE06's gaps of such cells lay from about 1.5 eV under measured ones (SiO₂ and AlN) to about 1 over (Nb₂O₅), so whether a level near an edge is in a real film's gap isn't settled.", "check_against_measurements": "We found no measured level of an identified defect in an amorphous nitride. In HSE06, eleven vertical levels in amorphous oxides were 0.9 eV from measured absorption, photoemission and detrapping energies (root mean square), which misses our bar of 0.6, though an absorption also has the attraction that these leave out. The error in a change was 1.2 eV, against 2.1 for predicting none. HSE06's thermodynamic levels in two silicate glasses failed against redox potentials in melts: under 80% of pairs were in order, and changes were worse than predicting none. A melt compensates each charge and these cells don't, and the errors follow the defect's charge, by about 1 eV for each unit.", "definitions": "A level is the Fermi level at which two relaxed charges are equal in energy, whatever barrier lies between them. A vertical level keeps the atoms of its first charge, and has no attraction between electron and hole. Each method's edges are its own highest filled and lowest empty levels of the same cell with nothing added. They can be tail states, and they and the film's own traps can lie on the miscoordinated atoms that a fast quench leaves. U is the level at which a charge gains an electron less that at which it loses one. It is given only at sites where every carrier is on or beside the defect, and the spin on the Mo changes in both steps with no bond between anions made or broken, so its mean needn't be the difference of the mean levels. A carrier counts as spread if under about half of it lies in a sphere of 15 atoms' volume. So small a cell can't hold a shallow, hydrogen-like state. A state with no unpaired electron is spin-restricted. Each method has its own state of each charge, which is the lowest that it found, except that one with a spread carrier has to be 0.7 eV lower to count, and one with a carrier trapped elsewhere 0.5 eV. Charges that weren't tried can be lower, as the film itself can trap further carriers. A bond is any contact within 0.45 Å of the covalent radii's sum that no third atom bridges at over 80°. Formation energies have the Fermi level at the method's own valence edge, and exchange atoms with bcc Mo and fcc Al. They leave out what the glass itself gained, where undoing the defect shows a gain. If the Mo held all the change, its formal valence would be the charge plus 3. An atom's spin or share is that in its Voronoi cell.", "charges_tried": ["+3", "+2", "+1", "0", "−1"], "site": "4 of 6", "place_angstrom": [7.62, 2.28, 3.06], "bonds_of_the_Al_that_was_there_in_r2scan": "N at 1.90, N at 1.90, N at 1.94, N at 1.99 Å", "the_host_cells_atoms_by_number_of_bonds_in_r2scan": {"Al": {"3": 1, "4": 46, "5": 7}, "N": {"3": 2, "4": 48, "5": 4}}, "structure_before_relaxing_made_from_the_r2scan_host": {"lattice_angstrom": [[10.64, 0.032, 0.076], [0.032, 10.43, -0.013], [0.077, -0.012, 10.576]], "positions_angstrom": {"Al1": [0.08, 3.07, 1.51], "Al2": [3.07, 3.38, 2.06], "Al3": [7.61, 7.32, 9.14], "Al4": [1.9, 0.42, 2.37], "Al5": [6.91, 9.7, 7.5], "Al6": [1.07, 4.01, 9.24], "Al7": [3.05, 5.89, 10.3], "Al8": [10.5, 1.34, 9.67], "Al9": [6.31, 9.8, 10.33], "Al10": [8.02, 2.43, 0.24], "Al11": [1.27, 5.25, 1.97], "Al12": [1.9, 6.52, 4.48], "Al13": [4.07, 3.33, 9.37], "Al14": [9.0, 4.56, 8.73], "Al15": [5.57, 10.04, 2.49], "Al16": [0.2, 6.33, 6.88], "Al17": [3.34, 9.03, 0.44], "Al18": [6.84, 1.03, 5.59], "Al19": [6.19, 1.98, 8.67], "Al20": [9.83, 1.32, 5.18], "Al21": [0.32, 9.42, 4.92], "Al22": [7.14, 7.57, 1.67], "Al23": [8.48, 9.58, 3.5], "Al24": [8.55, 4.41, 5.58], "Al25": [6.03, 8.56, 4.52], "Al26": [3.07, 5.5, 7.19], "Al27": [9.64, 6.77, 3.81], "Al28": [3.93, 2.73, 6.53], "Al29": [3.9, 0.07, 8.43], "Al30": [5.58, 2.26, 0.91], "Al31": [10.1, 0.77, 2.19], "Al32": [7.27, 4.97, 2.44], "Al33": [9.98, 9.31, 7.76], "Al34": [0.58, 8.18, 1.86], "Al35": [5.61, 3.94, 4.78], "Al36": [4.65, 7.67, 8.6], "Al37": [6.13, 4.9, 7.8], "Al38": [1.31, 8.48, 9.44], "Al39": [6.55, 5.11, 10.47], "Al40": [1.56, 1.09, 7.09], "Al41": [4.76, 6.52, 5.56], "Al42": [9.36, 9.02, 0.22], "Al43": [3.12, 8.49, 3.56], "Al44": [0.72, 3.85, 6.39], "Al45": [4.42, 5.67, 2.53], "Al46": [8.21, 7.48, 5.93], "Al47": [4.45, 10.44, 5.56], "Al48": [2.36, 1.4, 10.29], "Al49": [4.65, 2.03, 3.53], "Al50": [9.65, 6.08, 0.57], "Al51": [1.67, 2.32, 4.13], "Al52": [2.36, 8.47, 6.65], "Al53": [8.63, 2.49, 7.47], "N54": [3.01, 5.25, 1.38], "N55": [9.71, 9.47, 2.03], "N56": [10.6, 0.18, 6.51], "N57": [4.95, 9.48, 0.95], "N58": [7.79, 4.22, 7.28], "N59": [4.72, 4.62, 6.38], "N60": [1.64, 5.47, 5.97], "N61": [10.68, 4.83, 8.02], "N62": [0.83, 1.36, 0.94], "N63": [3.75, 7.24, 6.98], "N64": [3.74, 6.7, 3.94], "N65": [1.8, 8.37, 4.89], "N66": [5.96, 6.11, 1.59], "N67": [8.29, 8.37, 7.62], "N68": [3.0, 1.65, 3.05], "N69": [4.53, 3.91, 3.27], "N70": [0.29, 4.58, 0.42], "N71": [9.78, 2.97, 5.95], "N72": [6.18, 9.81, 5.86], "N73": [5.14, 1.95, 5.31], "N74": [9.07, 2.22, 1.83], "N75": [2.22, 9.07, 2.0], "N76": [7.67, 8.48, 10.61], "N77": [9.43, 6.05, 5.59], "N78": [1.22, 3.64, 2.88], "N79": [6.49, 6.97, 5.33], "N80": [6.93, 3.66, 1.12], "N81": [2.08, 2.57, 5.98], "N82": [2.85, 4.7, 8.9], "N83": [5.98, 6.44, 8.87], "N84": [4.34, 1.9, 8.16], "N85": [7.38, 3.95, 4.11], "N86": [0.79, 7.99, 7.64], "N87": [1.35, 2.11, 8.81], "N88": [9.18, 2.68, 9.31], "N89": [6.01, 1.41, 2.54], "N90": [8.37, 5.76, 9.91], "N91": [7.35, 1.2, 7.38], "N92": [10.2, 10.01, 9.45], "N93": [0.72, 6.65, 3.0], "N94": [8.64, 6.3, 2.25], "N95": [5.84, 3.79, 9.25], "N96": [2.64, 10.11, 9.72], "N97": [5.47, 9.42, 8.65], "N98": [0.48, 0.73, 3.77], "N99": [3.13, 7.59, 9.82], "N100": [10.71, 7.64, 0.24], "N101": [6.7, 1.21, 10.29], "N102": [3.04, 10.24, 6.79], "N103": [3.68, 2.52, 0.43], "N104": [9.35, 8.5, 4.69], "N105": [8.22, 0.94, 4.32], "N106": [6.93, 8.87, 2.96], "N107": [4.47, 9.58, 3.95], "Mo108": [7.62, 2.28, 3.06]}}, "gap_in_hse06_ev": 3.6, "gap_in_r2scan_ev": 2.86, "levels": [{"charges": "+3/+2", "above_valence_edge_in_hse06_ev": 0.27, "below_conduction_edge_in_hse06_ev": 3.33, "above_valence_edge_in_r2scan_ev": -0.14}, {"charges": "+2/+1", "above_valence_edge_in_hse06_ev": 1.08, "below_conduction_edge_in_hse06_ev": 2.52, "above_valence_edge_in_r2scan_ev": 0.64}, {"charges": "+1/0", "above_valence_edge_in_hse06_ev": 2.46, "below_conduction_edge_in_hse06_ev": 1.15, "above_valence_edge_in_r2scan_ev": 1.94}, {"charges": "0/−1", "above_valence_edge_in_hse06_ev": 3.19, "below_conduction_edge_in_hse06_ev": 0.41, "above_valence_edge_in_r2scan_ev": 2.55}], "vertical_levels": [{"from_charge": "+3", "to_charge": "+2", "above_valence_edge_in_hse06_ev": 1.17, "below_conduction_edge_in_hse06_ev": 2.43}, {"from_charge": "+2", "to_charge": "+3", "above_valence_edge_in_hse06_ev": -0.57, "below_conduction_edge_in_hse06_ev": 4.17, "notes_on_hse06": ["Here it lies within the valence band."]}, {"from_charge": "+2", "to_charge": "+1", "above_valence_edge_in_hse06_ev": 1.93, "below_conduction_edge_in_hse06_ev": 1.67}, {"from_charge": "+1", "to_charge": "+2", "above_valence_edge_in_hse06_ev": 0.29, "below_conduction_edge_in_hse06_ev": 3.31}, {"from_charge": "+1", "to_charge": "0", "above_valence_edge_in_hse06_ev": 3.29, "below_conduction_edge_in_hse06_ev": 0.32}, {"from_charge": "0", "to_charge": "+1", "above_valence_edge_in_hse06_ev": 1.49, "below_conduction_edge_in_hse06_ev": 2.11}, {"from_charge": "−1", "to_charge": "0", "above_valence_edge_in_hse06_ev": 1.89, "below_conduction_edge_in_hse06_ev": 1.71}], "u_by_charge_in_hse06_ev": {"+2": 0.81, "+1": 1.37, "0": 0.74}, "gained_by_the_glass_itself_in_hse06_ev": 0.15, "gained_by_the_glass_itself_in_r2scan_ev": 0.15, "states_in_hse06": [{"charge": "+3", "unpaired_electrons": 0, "lowest_of_the_charges_tried_at_fermi_levels": "below 0.27 eV", "formation_energy_in_r2scan_ev": 1.9, "correction_included_in_hse06_ev": 2.24, "bonds_of_the_added_Mo": "N at 1.82, N at 1.92, N at 1.96, N at 2.00, N at 2.11 Å", "unpaired_electrons_tried_in_either_method": [0, 2], "starts": {"HSE06": 1, "r²SCAN": 15}, "largest_force_ev_per_angstrom": 0.037, "relaxed_positions_of_atoms_that_moved_over_0.15_angstrom": {"Al30": [5.08, 1.39, 0.79], "Al32": [7.31, 5.18, 2.57], "Al39": [6.51, 5.33, 10.39], "N57": [4.88, 9.94, 0.89], "N80": [7.25, 3.62, 1.48], "N95": [5.9, 3.82, 9.39], "Mo108": [7.46, 2.52, 2.92]}}, {"charge": "+2", "unpaired_electrons": 1, "carriers": "on or beside the defect", "lowest_of_the_charges_tried_at_fermi_levels": "above 0.27 eV and below 1.08 eV", "formation_energy_in_r2scan_ev": 1.76, "correction_included_in_hse06_ev": 1.12, "bonds_of_the_added_Mo": "N at 1.90, N at 1.96, N at 1.97, N at 2.08, N at 2.17 Å", "atoms_with_most_spin": [{"atom": "Mo108", "spin": 0.81}], "unpaired_electrons_tried_in_either_method": [1, 3], "starts": {"HSE06": 1, "r²SCAN": 16}, "largest_force_ev_per_angstrom": 0.014, "relaxed_positions_of_atoms_that_moved_over_0.15_angstrom": {"Al10": [7.9, 2.47, 0.15], "Al30": [5.09, 1.39, 0.78], "Al32": [7.31, 5.15, 2.55], "N57": [4.87, 9.93, 0.88], "N74": [9.06, 2.09, 1.72], "N80": [7.23, 3.74, 1.35], "Mo108": [7.48, 2.45, 2.82]}}, {"charge": "+1", "unpaired_electrons": 2, "carriers": "on or beside the defect", "lowest_of_the_charges_tried_at_fermi_levels": "above 1.08 eV and below 2.46 eV", "formation_energy_in_r2scan_ev": 2.4, "correction_included_in_hse06_ev": 0.37, "bonds_of_the_added_Mo": "N at 1.95, N at 1.97, N at 2.07, N at 2.15, N at 2.20 Å", "atoms_with_most_spin": [{"atom": "Mo108", "spin": 1.56}], "unpaired_electrons_tried_in_either_method": [0, 2], "starts": {"HSE06": 1, "r²SCAN": 12}, "largest_force_ev_per_angstrom": 0.03, "relaxed_positions_of_atoms_that_moved_over_0.15_angstrom": {"Al30": [5.13, 1.43, 0.8], "Al32": [7.31, 5.13, 2.5], "N57": [4.87, 9.94, 0.89], "N80": [7.19, 3.79, 1.25], "Mo108": [7.56, 2.46, 2.89]}}, {"charge": "0", "unpaired_electrons": 3, "carriers": "on or beside the defect", "lowest_of_the_charges_tried_at_fermi_levels": "above 2.46 eV and below 3.19 eV", "formation_energy_in_r2scan_ev": 4.34, "bonds_of_the_added_Mo": "N at 2.07, N at 2.09, N at 2.16, N at 2.17, N at 2.25 Å", "atoms_with_most_spin": [{"atom": "Mo108", "spin": 2.24}, {"atom": "N105", "spin": 0.11, "from_the_added_atom_angstrom": 2.2, "bonds": "Al at 1.84, Al at 1.88, Al at 1.97, Mo at 2.17 Å"}], "unpaired_electrons_tried_in_either_method": [1, 3], "starts": {"HSE06": 2, "r²SCAN": 14}, "largest_force_ev_per_angstrom": 0.035, "relaxed_positions_of_atoms_that_moved_over_0.15_angstrom": {"Al22": [6.53, 7.89, 1.43], "Al32": [7.32, 5.12, 2.49], "N57": [5.11, 9.17, 0.97], "N74": [9.13, 2.08, 1.62], "N85": [7.26, 4.17, 4.22], "N89": [5.89, 1.39, 2.44], "N94": [8.9, 5.99, 2.33], "Mo108": [7.61, 2.44, 2.97]}}, {"charge": "−1", "unpaired_electrons": 2, "carriers": "on or beside the defect", "lowest_of_the_charges_tried_at_fermi_levels": "above 3.19 eV", "formation_energy_in_r2scan_ev": 6.89, "correction_included_in_hse06_ev": -0.02, "bonds_of_the_added_Mo": "N at 2.09, N at 2.12, N at 2.15, N at 2.18, N at 2.39, Al at 2.63 Å", "atoms_with_most_spin": [{"atom": "Mo108", "spin": 1.56}], "other_minima": [{"uncorrected_energy_over_this_in_hse06_ev": -0.1, "unpaired_electrons": 4, "carriers": "some trapped elsewhere in the film"}, {"uncorrected_energy_over_this_in_hse06_ev": 0.33, "unpaired_electrons": 0}], "unpaired_electrons_tried_in_either_method": [0, 2, 4], "starts": {"HSE06": 4, "r²SCAN": 19}, "largest_force_ev_per_angstrom": 0.025, "relaxed_positions_of_atoms_that_moved_over_0.15_angstrom": {"Al4": [1.77, 0.42, 2.29], "Al18": [6.85, 1.22, 5.39], "Al22": [6.5, 7.9, 1.39], "Al23": [8.5, 9.36, 3.42], "Al31": [9.84, 0.75, 2.53], "Al32": [7.32, 5.16, 2.44], "N57": [5.11, 9.19, 0.94], "N72": [6.24, 9.95, 5.73], "N73": [4.9, 1.93, 5.31], "N85": [7.25, 4.33, 4.17], "N94": [8.9, 6.05, 2.3], "N105": [8.48, 0.74, 4.08], "Mo108": [7.52, 2.47, 3.17]}}]}